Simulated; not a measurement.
{"formula": "C15H13BrO5S", "space_group": "P-1", "property": "orbital make-up of the electronic states", "method": {"name": "r²SCAN+rVV10, with Löwdin's projections of the states", "program": "our DFT code", "known_error": "In our tests on 61 crystals, our DFT code and VASP agreed within 0.05 eV on a centre and 1 point on a share nine times in ten, but another choice of orbitals often changes a share by 10 to 60% of itself, and typically moves a centre by 0.1 eV, or by 0.3 for an early metal's d and 0.7 for a metal's p."}, "notes": ["Our DFT code projects the states on free atoms' orbitals, made orthogonal by Löwdin's method, and our own script averages over energy, so counts and shares are approximate.", "A shell's centre is the mean energy of the middle 80% of its filled states, over all its element's atoms, and its marks are the means around their 10% and 90% points. Its count includes its share of the bonds, so a formally empty shell has one too.", "Energies are from the valence-band top, and states are counted down to −12 eV. A shell may have gaps between its marks, so its centre is a mean and needn't be a level. Weight in a distant band can pull a mark far out, and the centre too.", "The shares of the highest filled and the lowest empty state are means over any states that are degenerate with them. Those within 0.3 eV can differ, since a flatter band nearby can outweigh that state.", "The rest of the states lies in shells that aren't named, such as most elements' outer s, or in no orbital, as between the atoms.", "These states are calculated without spin–orbit coupling, which would split Br 4p.", "The remaining notes are on the crystal's structure and ground state.", "In a crystal of molecules, the gap in r²SCAN+rVV10 was typically 35 to 45% narrower than by G₀W₀ in our tests."], "caution": "Some of these results are doubtful; see the notes after them.", "values": {"filled_shells": {"C 2p": {"electrons_per_atom": 2.7, "centre_eV": -5.03, "lower_mark_eV": -9.4, "upper_mark_eV": -1.2}, "H 1s": {"electrons_per_atom": 0.7, "centre_eV": -5.58, "lower_mark_eV": -9.9, "upper_mark_eV": -2.7}, "O 2p": {"electrons_per_atom": 4.5, "centre_eV": -4.35, "lower_mark_eV": -8.0, "upper_mark_eV": -1.5}, "S 3p": {"electrons_per_atom": 1.4, "centre_eV": -7.53, "lower_mark_eV": -10.5, "upper_mark_eV": -4.0}, "Br 4p": {"electrons_per_atom": 5.0, "centre_eV": -2.28, "lower_mark_eV": -5.4, "upper_mark_eV": -0.8}}, "shares_within_0.3_eV_of_the_valence_band_top_percent": {"C 2p": 61, "Br 4p": 18, "O 2p": 17, "H 1s": 2, "the rest": 1}, "shares_within_0.3_eV_of_the_conduction_band_bottom_percent": {"C 2p": 71, "O 2p": 25, "the rest": 4}, "shares_of_the_highest_filled_state_percent": {"C 2p": 57, "Br 4p": 26, "O 2p": 14, "H 1s": 1, "the rest": 1}, "shares_of_the_lowest_empty_state_percent": {"C 2p": 71, "O 2p": 24, "the rest": 4}}, "structure": {"cell": {"a": 7.539, "b": 8.887, "c": 11.283, "alpha": 72.82, "beta": 89.54, "gamma": 79.66}, "sites": [["C", "2i", 0.0063, 0.3324, 0.1086], ["C", "2i", 0.1025, 0.8348, 0.7127], ["C", "2i", 0.138, 0.7119, 0.6578], ["C", "2i", 0.1446, 0.9848, 0.6498], ["C", "2i", 0.2142, 0.7414, 0.5423], ["C", "2i", 0.2209, 0.0117, 0.5342], ["C", "2i", 0.2332, 0.9603, 0.0118], ["C", "2i", 0.2477, 0.1736, 0.4625], ["C", "2i", 0.2578, 0.8875, 0.4799], ["C", "2i", 0.2802, 0.8178, 0.1063], ["C", "2i", 0.3231, 0.9809, 0.9013], ["C", "2i", 0.4168, 0.6956, 0.0922], ["C", "2i", 0.4598, 0.8623, 0.8842], ["C", "2i", 0.4703, 0.5433, 0.1954], ["C", "2i", 0.5051, 0.7208, 0.9807], ["H", "2i", 0.0571, 0.3195, 0.0209], ["H", "2i", 0.1058, 0.3709, 0.1577], ["H", "2i", 0.1199, 0.58, 0.9081], ["H", "2i", 0.1055, 0.5952, 0.7027], ["H", "2i", 0.1284, 0.0545, 0.0236], ["H", "2i", 0.2112, 0.8011, 0.1927], ["H", "2i", 0.1885, 0.2705, 0.5012], ["H", "2i", 0.3158, 0.9098, 0.3897], ["H", "2i", 0.3555, 0.4845, 0.2264], ["H", "2i", 0.3878, 0.3725, 0.0304], ["H", "2i", 0.4273, 0.5412, 0.8323], ["H", "2i", 0.471, 0.1202, 0.2021], ["H", "2i", 0.4761, 0.4325, 0.7238], ["O", "2i", 0.0246, 0.8223, 0.822], ["O", "2i", 0.0968, 0.1071, 0.7033], ["O", "2i", 0.1574, 0.2818, 0.8181], ["O", "2i", 0.3238, 0.202, 0.3651], ["O", "2i", 0.4004, 0.1787, 0.6953], ["S", "2i", 0.2552, 0.1539, 0.7774], ["Br", "2i", 0.2486, 0.5753, 0.4668]], "relaxed_in": "r²SCAN+rVV10", "starting_structure": "a measured one from the Crystallography Open Database"}, "ground_state": {"method": "r²SCAN+rVV10", "program": "our DFT code", "energy_above_hull_meV_per_atom": 276, "magnetic_order": "none"}, "notes_on_the_results": {"notes": ["What a shell has below the lowest energy that is counted, as in the 2s bands of N, O and F, is left out, so its count can be short. That limit may run through a band here, so the marks and centres of S 3p may depend on it.", "The remaining notes are on the crystal's structure and ground state.", "Its volume ends 6% smaller than in the measured structure from which it began. The calculation leaves out thermal and zero-point expansion."]}, "run_times": {"this_property": ["Our DFT code, r²SCAN+rVV10 single point with density of states (70 atoms, 36 k-points, 336-point k-mesh for the density of states): 2.1 min on 16 vCPUs (AMD EPYC)."]}}